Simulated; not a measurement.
{"formula": "Cu3N", "space_group": "Pm-3m", "property": "point defect", "of": {"defect": "interstitial H"}, "method": {"name": "HSE06 supercell at one k-point, with the atoms held where r²SCAN left them after a search in PBEsol, and corrected for its size", "program": "VASP 6.6.1, with our DFT code for the band gap and the permittivities, our DFT code for the step to the valence-band top, and pydefect 0.10.1 for the correction", "known_error": "Hydrogen's levels were 0.09 eV from measured ones on average in eight semiconductors. Any check of this hybrid's levels against measurement, here or in the notes, used r²SCAN's step from the supercell's highest filled level to the valence-band top. None was repeated with the hybrid's own step, which is used here. That step is calculated in our DFT code, and is taken to be the same in VASP."}, "notes": ["Charges from +1 to −1 were calculated, in a supercell of 64 atoms whose images lie 10.7 Å apart. There, at one mean-value k-point, away from Γ, VASP relaxed ten defect structures with PBEsol, and then, with r²SCAN, the best at each charge that the defect held. A relaxation stops, often at its first step in the second functional, once it is predicted to gain under 4 meV more in the first or 8 meV in the second, and that gain is counted. One that runs out of steps may have up to 50 meV left. The size correction (after Kumagai and Oba) uses a static permittivity of 12.9."], "caution": "Some of these results are doubtful; see the notes after them.", "values": {"host_band_gap_eV": 0.87, "stable_charges": [0], "further_charges_may_be_stable": true, "transition_levels": []}, "structure": {"cell": {"a": 3.788}, "sites": [["Cu", "3c", 0, 0.5, 0.5], ["N", "1b", 0.5, 0.5, 0.5]], "relaxed_in": "r²SCAN", "starting_structure": "a measured one from the Crystallography Open Database"}, "ground_state": {"method": "r²SCAN", "program": "our DFT code", "energy_above_hull_meV_per_atom": 242, "magnetic_order": "none"}, "notes_on_the_results": {"notes": ["VASP then ran HSE06 on three of the defect's structures and on the perfect cell, with the atoms held. Those are the states that were stable in r²SCAN or might become so, and the hybrid hasn't tested any other charge. The valence-band top is the perfect cell's highest level, moved by HSE06's own step from its k-point to the true top, and the gap of 0.9 eV is HSE06's by our DFT code. The step from the perfect cell's highest filled level to the valence-band top is 0.17 eV, by two HSE06 runs in our DFT code on r²SCAN's structures: the perfect supercell at its one k-point, and the crystal's own cell on a k-mesh. Having only one k-point shifts that level, usually downwards through the exact exchange, and counting the step from it cancels that error.", "The defect is neutral at every Fermi level, with no level found in the gap. No positive state was found to be stable in the gap (though the crossing (+1/0) lies only 0.06 eV inside the valence band). No negative state was found to be stable in the gap (though the crossing (0/−1) lies only 0.20 eV inside the conduction band).", "Counting from the valence-band top, the study from r²SCAN's energies, in the same gap, has (+1/−1) at 0.45 eV. Not all of that study's levels are settled.", "At a charge of 0, with one unpaired electron and 64% of the atoms' spin on four Cu and one H, it has 4 Cu at 1.83 Å.", "In our runs such a defect very seldom keeps an odd electron at every Fermi level, so another stable charge and its level may well have been missed. Only the nearest neighbours are listed, so longer bonds may be left out.", "The remaining notes are on the crystal's structure and ground state.", "Learned potentials relaxed some other structures of this formula and put them higher, and DFT didn't calculate them, so one may still be lower.", "In r²SCAN, a gap as narrow as this crystal's is often half the real one, or less."]}, "run_times": {"this_property": ["Our DFT code, r²SCAN single point (4 atoms, 256 k-points): 4 s on 4 vCPUs (AMD EPYC).", "Our DFT code, HSE06 single point with band energies (4 atoms, 256 k-points, bands at 1 k-point): 12 s on 16 vCPUs (AMD EPYC).", "Our DFT code, HSE06 single point (4 atoms, 256 k-points): 6 s on 16 vCPUs (AMD EPYC).", "Our DFT code, r²SCAN single point with band energies (4 atoms, 500 k-points, bands at 4 k-points): 5 s on 4 vCPUs (AMD EPYC).", "Our DFT code, r²SCAN DFPT Γ-point phonons, permittivity and Born charges with their ground state (4 atoms, 500 k-points, 5,324-point k-mesh for the density and further k-points of its own for the field's response): 89 s on 4 vCPUs (Intel Xeon).", "pydefect, finite-size charge corrections, 12 runs: 2 to 3 s each on 4 vCPUs (AMD EPYC), summing to 31 s.", "Our DFT code, HSE06 single point of the perfect supercell for the step to the valence-band top (64 atoms, 1 k-point): 45 s on 16 vCPUs (Intel Xeon).", "Our DFT code, HSE06 single point with band edges for the step to the valence-band top (4 atoms, 343 k-points): 10 s on 16 vCPUs (Intel Xeon).", "Its runs, timed or not, include those on the perfect crystal, and the semilocal search for the defect's structures."]}}